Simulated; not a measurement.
{"title": "Selective deposition: binding and first reactions of HfCpCl₃ [trichloro(cyclopentadienyl)hafnium] on amorphous Ta₂O₅ with 4.7 OH per nm²", "notation": "A star marks what is bound to the surface. Cp is cyclopentadienyl.", "series": [{"series": "Selective deposition: HfCpCl₃ [trichloro(cyclopentadienyl)hafnium] on each surface", "what_changes": "the surface"}, {"series": "Selective deposition: each precursor on amorphous Ta₂O₅ with 4.7 OH per nm²", "what_changes": "the precursor"}], "method": {"slab": "The slab was cut from a glass that the learned potential PET-MAD-S 1.6 quenched from the melt, and that r²SCAN+rVV10 relaxed to zero stress. Its lower part is held, and carries three split water molecules. That potential placed the water, and annealed the slab, and r²SCAN+rVV10 then chose among several forms. For this record DFT relaxed all but the 49 held atoms of the slab's 102 (Ta₂₄H₁₂O₆₆), in a periodic cell of 11.13 by 11.42 Å at 92° (1.27 nm²) that is 32.5 Å high.", "dft": "Plane-wave PAW DFT, with a cutoff of 540 eV (around which the plane waves fade out), the Γ point alone, Gaussian smearing of 0.01 eV and a dipole correction. Each gas is one molecule in a box, at the same cutoff. Structures were converged on r²SCAN+rVV10's own forces, to 0.03 eV/Å unless a doubt says otherwise, by our optimiser, in which a learned potential only chooses the next point. Each energy is then a single point with a search for lower electronic states, magnetic ones included. The values in HSE06-D3(BJ), optB88-vdW, rev-vdW-DF2 and ωB97M-V are such single points on r²SCAN+rVV10's structures, and not those methods' own minima or saddles.", "search_for_poses": "Poses of the whole molecule were proposed by the learned potential PET-MAD-S 1.6.0 and another learned potential, from 240 starts and by brief heating. DFT relaxed 7 of the lowest. The bound state is the lowest that stayed whole, of those and of the reactions' own starts, and a lower one may exist.", "search_for_reactions": "The sorts of reaction were chosen by rule, from the molecule's groups and the face's sites. Each was searched with the potential PET-MAD (PET-MAD-S 1.6, learned from r²SCAN without spin), with D3(BJ) added, from many docked starts at a few sites of each kind and from the lowest poses, by climbing from half-made bonds and by driving them. A second search with a learned potential proposed further paths. DFT followed the likeliest paths of the likeliest sorts, going by their tops and by how firmly their products are held. A product is its own path's, and a lower one may lie at another site. A saddle has a negative curvature in DFT, and was followed down on both sides. No barrier was searched for between the gas, the bound state and a path's own start. A lower path, or another reaction altogether, may exist.", "warnings": "The optimiser's points go through the program's interface for dynamics, which can warn of a trajectory's energy whenever the search jumps to an unrelated structure. A real change of electronic state at a given structure shows against its single point, and is then listed as a doubt.", "states": "All of these are r²SCAN+rVV10's, unless a key names another method. An atom's number is its place in the cell, and a bonded neighbour is any atom within about 1.3 times the sum of the covalent radii, which at a saddle can be a mere contact. Energies count from the surface before the step, with any arriving gas far away. An imaginary wavenumber is from DFT's curvature along a direction that the optimiser's model gave, so its size is a lower limit. A slab's gap and edges are those of the whole thin slab at its k-points, surface states and underside included, so they aren't the material's own. Where a molecule has no bound empty level, its LUMO is a state of its box. The dipole is the whole cell's, and is positive where its positive end is on top. Lists of vibrations hold the other atoms still, and so can give a smaller imaginary one. Positions are those of the molecule and the atoms that hold it, with the vacuum along +z."}, "known_errors": ["This method's transition states missed our check against measurements: r²SCAN+rVV10 put 18 of 19, mostly of small molecules on silicon and metals, lower against the gas than experiments do, and was off by 0.38 eV on average (76% of their mean size, or 3.7 decades in a rate at 250 °C), and rev-vdW-DF2 by 0.30 eV (59%). A second check judged r²SCAN+rVV10's mean errors by pass marks that we fixed beforehand. Its measurements are mostly of small molecules, and its desorptions mostly of weakly bound ones, near 200 K. The 55 free-energy barriers to desorption from metals were 22% off, mostly too high, which passes, but is no better than guessing one value for all (rev-vdW-DF2 was 30% off, mostly too low, and misses). Without Au and Ag r²SCAN+rVV10's error is 32%, which would miss. The 31 on bare oxides and graphite were 18% off, which passes (rev-vdW-DF2 was 29% off, and misses). The 20 prefactors of desorption were 1.5 decades off, mostly too high, which only just passes, but is no better than guessing one value for all. The 16 free-energy barriers to a first reaction on metals were 26% off, mostly too low, which misses (rev-vdW-DF2 was 26% off, mostly too low, and misses). The 14 free-energy barriers to a layer's decomposition on metals were 51% off, mostly too high, which misses, and is no better than guessing one value for all (rev-vdW-DF2 was 50% off, and misses). The worst was four times too high, in a perfect layer that left its fragments no free site, and 3 more layers gave no value. The 10 chances that a precursor reacts at a collision were 4.2 decades off, too high in 8, which misses, and is no better than guessing one value for all (rev-vdW-DF2 was 4.0 decades off, too high in 8, and misses). About half of those references are our estimates from the dose that saturates a face, whereas the calculation is for its best site. The 12 chances that H₂ or CH₄ reacts at a collision with a metal were 1.6 decades off, too high in 12, which passes (rev-vdW-DF2 was 1.0 decades off, too high in 10, and passes). The 43 full layers' densities were 27% off, which misses. On metals the outcome was right for 42 of 43 molecules that react on heating, and 18 of 27 that leave whole, which misses. Another 5 of its slowest cases hadn't ended. No rate was checked for a precursor of Mo, Ru or Hf, on a native oxide, or for any precursor on a layer.", "In r²SCAN+rVV10, 39 bound states moved by 0.02 eV on average (1% of the binding), and by 0.2 eV at most. The tops of 34 fastest reactions moved by 0.11 eV (11% of the barrier): four were lower by 0.1 to 0.5 eV, and three were higher, the worst by 0.8 and 1.2 eV. Once a slower reaction's top fell by 0.5 eV, which made it the fastest. Both searches share their potentials and their rules for sites, so they can miss the same path.", "Outside the rates, energies are electronic ones, extrapolated to no smearing, with no zero-point, thermal or entropy terms and no spin–orbit coupling. They hold for this slab and coverage, and the slab's size wasn't varied for this case.", "The face is one ideal slab, without steps, defects or impurities other than any that its description names, and it carries one such molecule in each cell.", "These are calculated steps on ideal slabs, and no forecast of whether or where a film grows, even where the methods agree. A rule that we built on such steps called 22 of 50 published cases of selective deposition rightly (44%), where always saying “no selectivity” gets 25.", "The Ta₂O₅ slab isn't in its lowest form. The values here count from the slab as it was prepared, unless they say otherwise."], "doubts": ["This is one patch of 1.3 nm² of one glass, whose sites differ from each other and from other patches'.", "Some of these results are doubtful; see the notes after them."], "binding": {"value": {"quantity": "adsorption energy, which is negative where it binds. With its sign turned it's the barrier to desorption, if none lies in the way of adsorption", "eV": {"r²SCAN+rVV10": -2.05, "HSE06-D3(BJ)": -2.22, "optB88-vdW": -2.02, "rev-vdW-DF2": -1.81, "ωB97M-V": -2.07}, "agreement": "The slab's 5 methods with dispersion agree on the sign, and span 0.41 eV, or 20% of r²SCAN+rVV10's value."}, "relaxed_poses_above_the_lowest_in_r²SCAN+rVV10_eV": "0.00, 0.14, 0.18, 0.33, 0.48, 0.50, 0.51. These are the relaxations' own energies, before any search for a lower magnetic state.", "held_by": "1 bond between its Hf and the face's O and 4 hydrogen bonds between its Cl and the face's H", "shortest_distances_Å": {"its Hf to the face's O": 1.99, "its Cl to the face's H": 1.95}, "its_most_stretched_bond": "Hf–Cl, by 10%", "states": {"the surface alone": {"bonded_neighbours_Å": {"H98": "O97 0.96", "O100": "H101 0.98, Ta83 1.90"}, "bader_charges_e": {"H98": 0.58, "O100": -1.2}, "gap_eV": {"r²SCAN+rVV10": 3.77, "HSE06-D3(BJ)": 4.87}, "band_edges_from_the_vacuum_eV": {"r²SCAN+rVV10": {"highest_filled": -6.63, "lowest_empty": -2.87}, "HSE06-D3(BJ)": {"highest_filled": -7.41, "lowest_empty": -2.54}}, "dipole_e_Å": 0.37}, "the free molecule": {"bonded_neighbours_Å": {"Hf103": "Cl116 2.33, Cl114 2.33, Cl115 2.33, C104 2.47, C107 2.48, C106 2.48, C105 2.48, C108 2.48", "Cl116": "Hf103 2.33"}, "bader_charges_e": {"Hf103": 2.33, "Cl116": -0.63}, "homo_lumo_gap_eV": {"r²SCAN+rVV10": 4.69, "HSE06-D3(BJ)": 5.51}}, "the bound molecule": {"bonded_neighbours_Å": {"H98": "O97 1.00", "O100": "Ta83 1.88, Hf103 1.99", "Hf103": "O100 1.99, Cl115 2.45, Cl116 2.49, Cl114 2.56, C107 2.47, C108 2.49, C106 2.50, C105 2.51, C104 2.51", "Cl116": "Hf103 2.49"}, "bader_charges_e": {"H98": 0.64, "O100": -1.21, "Hf103": 2.44, "Cl116": -0.68, "sum over the atoms from the gas": -0.07}, "gap_eV": {"r²SCAN+rVV10": 3.04, "HSE06-D3(BJ)": 3.84}, "dipole_e_Å": -0.08}}, "vibrations": {"method": "r²SCAN+rVV10, harmonic, with imaginary wavenumbers written as negative", "moving_atoms": "C5H8Cl3HfO2", "zero_point_energy_less_the_reactants_eV": 0.07, "wavenumbers_per_cm": [3815, 3249, 3241, 3235, 3227, 3222, 3222, 3107, 1612, 1474, 1465, 1394, 1392, 1289, 1151, 1130, 1091, 1088, 1042, 1036, 934, 929, 863, 862, 848, 842, 829, 801, 782, 738, 626, 624, 614, 415, 360, 357, 304, 299, 293, 284, 267, 254, 238, 223, 187, 164, 157, 142, 123, 109, 87, 71, 68, 50, 45, 32, 29]}, "positions_Å": "Ta83 4.12 8.54 15.19; O97 2.30 4.76 15.81; H98 2.54 5.22 16.66; O100 4.07 8.37 17.06; Hf103 4.68 7.49 18.73; C104 5.03 7.93 21.18; C105 5.25 9.16 20.51; C106 4.03 9.58 19.93; C107 3.06 8.60 20.23; C108 3.68 7.59 21.00; H109 5.78 7.35 21.69; H110 6.20 9.68 20.46; H111 3.89 10.46 19.33; H112 2.03 8.60 19.89; H113 3.20 6.68 21.35; Cl114 7.01 8.33 18.05; Cl115 5.92 5.39 18.98; Cl116 2.71 6.00 18.44"}, "reactions": [{"sort": "exchange of its Cl with the face's O–H", "equation": "O–H* + HfCpCl₃ → O–Hf(C₅H₅)Cl₂* + HCl", "reacting_bonds": {"where_the_path's_search_began": "at an OH bonded to one Ta, with that group's own hydrogen", "bonds_to_form": ["H98–Cl115", "Hf103–O97"], "bonds_to_break": ["O97–H98"], "bonds_free_to_break_or_stay": ["Hf103–Cl115"]}, "outcome": "One saddle was found on the path.", "doubts": ["Some of these results are doubtful; see the notes after them."], "values": [{"quantity": "barrier, from the bound molecule to the highest saddle", "eV": {"r²SCAN+rVV10": 1.01, "HSE06-D3(BJ)": 0.96, "optB88-vdW": 0.88, "rev-vdW-DF2": 0.95, "ωB97M-V": 1.06}, "agreement": "The slab's 5 methods with dispersion span 0.18 eV, or 18% of r²SCAN+rVV10's value."}, {"quantity": "energy of the highest saddle, from the reactants apart", "eV": {"r²SCAN+rVV10": -1.04, "HSE06-D3(BJ)": -1.27, "optB88-vdW": -1.14, "rev-vdW-DF2": -0.87, "ωB97M-V": -1.01}, "agreement": "The slab's 5 methods with dispersion agree on the sign, and span 0.40 eV, or 38% of r²SCAN+rVV10's value."}, {"quantity": "reaction energy with all the products on the surface, from the reactants apart", "eV": {"r²SCAN+rVV10": -1.29, "HSE06-D3(BJ)": -1.58, "optB88-vdW": -1.46, "rev-vdW-DF2": -1.14, "ωB97M-V": -1.36}, "agreement": "The slab's 5 methods with dispersion agree on the sign, and span 0.44 eV, or 34% of r²SCAN+rVV10's value."}, {"quantity": "reaction energy with the by-product in the gas, from the reactants apart", "eV": {"r²SCAN+rVV10": -0.77, "HSE06-D3(BJ)": -1.03, "optB88-vdW": -0.91, "rev-vdW-DF2": -0.67, "ωB97M-V": -0.87}, "agreement": "The slab's 5 methods with dispersion agree on the sign, and span 0.36 eV, or 47% of r²SCAN+rVV10's value."}, {"quantity": "desorption energy of the by-product, which includes the surface's relaxation afterwards, with no barrier searched for", "eV": {"r²SCAN+rVV10": 0.53, "HSE06-D3(BJ)": 0.56, "optB88-vdW": 0.54, "rev-vdW-DF2": 0.48, "ωB97M-V": 0.48}, "agreement": "The slab's 5 methods with dispersion agree on the sign, and span 0.08 eV, or 15% of r²SCAN+rVV10's value."}], "states": [{"state": "the path's start", "is": "a minimum", "energy_eV": -1.66, "lengths_Å": {"H98–Cl115": 3.07, "Hf103–O97": 2.15, "O97–H98": 0.97, "Hf103–Cl115": 2.46}, "bonded_neighbours_Å": {"O97": "H98 0.97, Ta76 2.13, Hf103 2.15", "H98": "O97 0.97", "Hf103": "O97 2.15, Cl116 2.41, Cl114 2.45, Cl115 2.46, C104 2.47, C108 2.48, C105 2.48, C107 2.49, C106 2.49", "Cl115": "Hf103 2.46"}, "bader_charges_e": {"O97": -1.26, "H98": 0.59, "Hf103": 2.41, "Cl115": -0.69, "sum over the atoms from the gas": -0.03}, "gap_eV": {"r²SCAN+rVV10": 2.96, "HSE06-D3(BJ)": 3.75}, "dipole_e_Å": -0.3, "other_bonds_since_the_reactants": "Ta62–O84 formed"}, {"state": "the saddle", "is": "a saddle", "energy_eV": -1.04, "lengths_Å": {"H98–Cl115": 1.48, "Hf103–O97": 1.96, "O97–H98": 1.32, "Hf103–Cl115": 3.5}, "angles_deg": {"O97–H98–Cl115": 172, "Hf103–Cl115–H98": 38, "H98–O97–Hf103": 97, "Cl115–Hf103–O97": 53}, "imaginary_wavenumber_per_cm": 360, "bonded_neighbours_Å": {"O97": "Hf103 1.96, Ta76 2.11", "H98": "Cl115 1.48", "Hf103": "O97 1.96, Cl116 2.37, Cl114 2.38, C106 2.42, C107 2.44, C108 2.48, C105 2.50, C104 2.52", "Cl115": "H98 1.48"}, "bader_charges_e": {"O97": -1.26, "H98": 0.49, "Hf103": 2.41, "Cl115": -0.59}, "gap_eV": {"r²SCAN+rVV10": 3.31, "HSE06-D3(BJ)": 4.13}, "dipole_e_Å": -0.08, "other_bonds_since_the_reactants": "Ta62–O84 formed"}, {"state": "the path's end", "is": "a minimum", "energy_eV": -1.29, "lengths_Å": {"H98–Cl115": 1.33, "Hf103–O97": 1.9, "O97–H98": 2.99, "Hf103–Cl115": 4.4}, "bonded_neighbours_Å": {"O97": "Hf103 1.90, Ta76 1.98", "H98": "Cl115 1.33", "Hf103": "O97 1.90, Cl114 2.39, Cl116 2.40, C106 2.43, C107 2.44, C108 2.48, C105 2.51, C104 2.53", "Cl115": "H98 1.33"}, "bader_charges_e": {"O97": -1.23, "H98": 0.41, "Hf103": 2.41, "Cl115": -0.44}, "gap_eV": {"r²SCAN+rVV10": 3.27, "HSE06-D3(BJ)": 4.1}, "dipole_e_Å": 0.02, "other_bonds_since_the_reactants": "Ta62–O84 formed"}, {"state": "the surface after the step", "is": "a minimum", "lengths_Å": {"Hf103–O97": 1.89}, "bonded_neighbours_Å": {"O97": "Hf103 1.89, Ta76 1.98", "Hf103": "O97 1.89, Cl116 2.39, Cl114 2.40, C106 2.43, C107 2.44, C108 2.48, C105 2.51, C104 2.54"}, "bader_charges_e": {"O97": -1.22, "Hf103": 2.4}, "gap_eV": {"r²SCAN+rVV10": 3.38, "HSE06-D3(BJ)": 4.21}, "band_edges_from_the_vacuum_eV": {"r²SCAN+rVV10": {"highest_filled": -6.56, "lowest_empty": -3.18}, "HSE06-D3(BJ)": {"highest_filled": -7.04, "lowest_empty": -2.83}}, "dipole_e_Å": 0.17, "other_bonds_since_the_reactants": "Ta62–O84 formed"}, {"state": "the leaving gas", "is": "a molecule of HCl", "lengths_Å": {"H98–Cl115": 1.28}, "bonded_neighbours_Å": {"H98": "Cl115 1.28", "Cl115": "H98 1.28"}, "bader_charges_e": {"H98": 0.29, "Cl115": -0.29}, "homo_lumo_gap_eV": {"r²SCAN+rVV10": 7.77, "HSE06-D3(BJ)": 8.29}}], "vibrations_at_its_top": {"method": "r²SCAN+rVV10, harmonic, with imaginary wavenumbers written as negative", "moving_atoms": "C5H8Cl3HfO", "zero_point_energy_less_the_reactants_eV": -0.11, "wavenumbers_per_cm": [3442, 3368, 3257, 3241, 3233, 3222, 3207, 1468, 1461, 1387, 1386, 1285, 1179, 1148, 1089, 1086, 1043, 1033, 945, 936, 907, 864, 862, 857, 848, 839, 816, 754, 647, 629, 623, 613, 527, 420, 339, 332, 328, 291, 280, 252, 159, 151, 136, 131, 125, 104, 96, 91, 72, 66, 57, 38, 33, -342]}, "positions_Å": {"the saddle": "Ta76 1.72 5.82 14.09; O97 2.03 5.05 16.03; H98 1.86 6.11 16.79; Hf103 2.25 3.74 17.47; C104 3.59 3.43 19.59; C105 4.14 2.57 18.61; C106 4.64 3.38 17.56; C107 4.43 4.74 17.91; C108 3.76 4.77 19.15; H109 3.09 3.12 20.49; H110 4.14 1.50 18.62; H111 5.06 3.03 16.63; H112 4.68 5.60 17.30; H113 3.41 5.65 19.66; Cl114 0.37 3.89 18.92; Cl115 1.65 7.17 17.81; Cl116 1.85 1.59 16.54", "the surface after the step": "Ta76 1.75 5.81 14.11; O97 2.28 4.93 15.80; Hf103 2.38 3.92 17.39; C104 3.49 4.07 19.67; C105 4.13 3.03 18.96; C106 4.75 3.60 17.82; C107 4.53 5.00 17.84; C108 3.73 5.29 18.97; H109 2.90 3.97 20.56; H110 4.11 1.98 19.21; H111 5.26 3.05 17.04; H112 4.85 5.72 17.10; H113 3.36 6.26 19.25; Cl114 0.42 4.55 18.62; Cl116 2.03 1.64 16.74"}, "notes_on_the_results": {"doubts": ["By the path's start, Ta62–O84 formed too. The energies include that."]}}, {"sort": "scission of its Hf–Cl bond", "equation": "HfCpCl₃ → Hf(C₅H₅)Cl₂* + Cl*", "reacting_bonds": {"where_the_path's_search_began": "with the molecule's Hf brought to an OH bonded to one Ta, and its Cl to a Ta atom bonded to six O, across the bond between those", "bonds_to_form": ["Hf103–O97", "Cl114–Ta76"], "bonds_to_break": ["Hf103–Cl114"], "bonds_free_to_break_or_stay": ["O97–Ta76"]}, "outcome": "Two saddles were found on the path.", "doubts": ["Some of these results are doubtful; see the notes after them."], "values": [{"quantity": "barrier, from the bound molecule to the highest saddle", "eV": {"r²SCAN+rVV10": 1.0, "HSE06-D3(BJ)": 0.92, "optB88-vdW": 0.94, "rev-vdW-DF2": 1.03, "ωB97M-V": 0.91}, "agreement": "The slab's 5 methods with dispersion span 0.12 eV, or 12% of r²SCAN+rVV10's value."}, {"quantity": "energy of the highest saddle, from the reactants apart", "eV": {"r²SCAN+rVV10": -1.05, "HSE06-D3(BJ)": -1.31, "optB88-vdW": -1.08, "rev-vdW-DF2": -0.78, "ωB97M-V": -1.16}, "agreement": "The slab's 5 methods with dispersion agree on the sign, and span 0.53 eV, or 50% of r²SCAN+rVV10's value."}, {"quantity": "reaction energy with all the products on the surface, from the reactants apart", "eV": {"r²SCAN+rVV10": -1.68, "HSE06-D3(BJ)": -1.99, "optB88-vdW": -1.73, "rev-vdW-DF2": -1.41, "ωB97M-V": -1.82}, "agreement": "The slab's 5 methods with dispersion agree on the sign, and span 0.58 eV, or 35% of r²SCAN+rVV10's value."}], "notes": ["Where two minima follow each other on the path, the saddle between them wasn't located. They can differ in conformation or in bonding."], "states": [{"state": "saddle 1", "is": "a saddle", "energy_eV": -1.05, "lengths_Å": {"Hf103–O97": 1.94, "Cl114–Ta76": 2.95, "Hf103–Cl114": 2.53, "O97–Ta76": 3.9}, "angles_deg": {"Cl114–Hf103–O97": 81, "Ta76–O97–Hf103": 104, "Hf103–Cl114–Ta76": 120, "O97–Ta76–Cl114": 49}, "imaginary_wavenumber_per_cm": 59, "bonded_neighbours_Å": {"Ta76": "O58 1.82, O80 1.86, O81 1.97, O55 2.06, O65 2.08, Cl114 2.95", "O97": "H98 0.96, Hf103 1.94", "Hf103": "O97 1.94, Cl116 2.46, Cl115 2.52, Cl114 2.53, C107 2.47, C108 2.48, C106 2.48, C105 2.49, C104 2.49", "Cl114": "Hf103 2.53, Ta76 2.95"}, "bader_charges_e": {"Ta76": 2.99, "O97": -1.25, "Hf103": 2.44, "Cl114": -0.7, "sum over the atoms from the gas": -0.08}, "gap_eV": {"r²SCAN+rVV10": 3.3, "HSE06-D3(BJ)": 4.13}, "dipole_e_Å": 0.14, "other_bonds_since_the_reactants": "Ta60–Cl115 formed"}, {"state": "the path's end", "is": "a minimum", "energy_eV": -1.68, "lengths_Å": {"Hf103–O97": 1.97, "Cl114–Ta76": 2.53, "Hf103–Cl114": 4.77, "O97–Ta76": 5.06}, "bonded_neighbours_Å": {"Ta76": "O58 1.87, O80 1.88, O81 1.98, O55 2.00, O65 2.14, Cl114 2.53", "O97": "H98 0.98, Hf103 1.97, Ta60 2.36", "Hf103": "O97 1.97, Cl115 2.34, Cl116 2.37, C107 2.46, C108 2.47, C104 2.47, C105 2.48, C106 2.48", "Cl114": "Ta76 2.53"}, "bader_charges_e": {"Ta76": 3.01, "O97": -1.28, "Hf103": 2.42, "Cl114": -0.71, "sum over the atoms from the gas": -0.01}, "gap_eV": {"r²SCAN+rVV10": 3.78, "HSE06-D3(BJ)": 4.76}, "dipole_e_Å": 0.47, "other_bonds_since_the_reactants": "Ta60–O97 formed"}], "notes_on_the_results": {"doubts": ["At saddle 1 none of the step's own bonds is clearly forming or breaking: each is either well beyond a bond's length or little changed by the unstable mode, in which O97 moves most. So it's either a very loose saddle or that of another motion on the way, such as a group's turning. Values that rest on it are this path's, and a better path may lie lower."]}}, {"sort": "exchange of its C₅H₅ with the face's O–H", "equation": "O–H* + HfCpCl₃ → O–HfCl₃* + CpH", "reacting_bonds": {"where_the_path's_search_began": "at an OH bonded to one Ta, with that group's own hydrogen, from a start that also touches an O atom bonded to two Ta", "bonds_to_form": ["H98–C105", "Hf103–O97"], "bonds_to_break": ["O97–H98"], "pairs_that_the_search_drew_together": ["Hf103–O81"], "bonds_free_to_break_or_stay": ["Hf103–C104", "Hf103–C105", "Hf103–C106", "Hf103–C107", "Hf103–C108"]}, "outcome": "One saddle was found on the path. The product has a lower form, which DFT relaxed from another start, and the way to it wasn't calculated.", "doubts": ["Some of these results are doubtful; see the notes after them."], "values": [{"quantity": "barrier, from the bound molecule to the highest saddle", "eV": {"r²SCAN+rVV10": 1.36, "HSE06-D3(BJ)": 1.44, "optB88-vdW": 1.21, "rev-vdW-DF2": 1.32, "ωB97M-V": 1.52}, "agreement": "The slab's 5 methods with dispersion span 0.31 eV, or 23% of r²SCAN+rVV10's value."}, {"quantity": "energy of the highest saddle, from the reactants apart", "eV": {"r²SCAN+rVV10": -0.69, "HSE06-D3(BJ)": -0.79, "optB88-vdW": -0.81, "rev-vdW-DF2": -0.49, "ωB97M-V": -0.55}, "agreement": "The slab's 5 methods with dispersion agree on the sign, and span 0.32 eV, or 46% of r²SCAN+rVV10's value."}, {"quantity": "reaction energy with all the products on the surface, from the reactants apart", "eV": {"r²SCAN+rVV10": -1.19, "HSE06-D3(BJ)": -1.3, "optB88-vdW": -1.35, "rev-vdW-DF2": -0.97, "ωB97M-V": -1.24}, "agreement": "The slab's 5 methods with dispersion agree on the sign, and span 0.38 eV, or 32% of r²SCAN+rVV10's value."}, {"quantity": "reaction energy with the by-product in the gas, from the reactants apart", "eV": {"r²SCAN+rVV10": -0.63, "HSE06-D3(BJ)": -0.76, "optB88-vdW": -0.77, "rev-vdW-DF2": -0.55, "ωB97M-V": -0.65}, "agreement": "The slab's 5 methods with dispersion agree on the sign, and span 0.22 eV, or 35% of r²SCAN+rVV10's value."}, {"quantity": "the same, with the product in its settled form", "eV": {"r²SCAN+rVV10": -1.37, "HSE06-D3(BJ)": -1.47, "optB88-vdW": -1.47, "rev-vdW-DF2": -1.22, "ωB97M-V": -1.44}, "agreement": "The slab's 5 methods with dispersion agree on the sign, and span 0.25 eV, or 18% of r²SCAN+rVV10's value."}, {"quantity": "desorption energy of the by-product, which includes the surface's relaxation afterwards, with no barrier searched for", "eV": {"r²SCAN+rVV10": 0.56, "HSE06-D3(BJ)": 0.54, "optB88-vdW": 0.58, "rev-vdW-DF2": 0.42, "ωB97M-V": 0.6}, "agreement": "The slab's 5 methods with dispersion agree on the sign, and span 0.18 eV, or 32% of r²SCAN+rVV10's value."}], "states": [{"state": "the saddle", "is": "a saddle", "energy_eV": -0.69, "lengths_Å": {"H98–C105": 1.32, "Hf103–O97": 2.01, "O97–H98": 1.32, "Hf103–O81": 2.12, "Hf103–C104": 3.25, "Hf103–C105": 3.54, "Hf103–C106": 3.24, "Hf103–C107": 2.59, "Hf103–C108": 2.61}, "angles_deg": {"O97–H98–C105": 159, "Hf103–C105–H98": 44, "H98–O97–Hf103": 109, "C104–Hf103–O97": 61, "C105–Hf103–O97": 47, "C106–Hf103–O97": 61, "C107–Hf103–O97": 84, "C108–Hf103–O97": 84}, "imaginary_wavenumber_per_cm": 989, "bonded_neighbours_Å": {"O81": "Ta74 1.96, Ta76 2.17, Hf103 2.12", "O97": "Ta76 2.00, Hf103 2.01", "H98": "C105 1.32", "Hf103": "O97 2.01, O81 2.12, Cl116 2.42, Cl115 2.45, Cl114 2.58, C107 2.59, C108 2.61", "C104": "H109 1.08, C108 1.38, C105 1.44", "C105": "H110 1.08, H98 1.32, C106 1.44, C104 1.44", "C106": "H111 1.08, C107 1.39, C105 1.44", "C107": "H112 1.08, C106 1.39, C108 1.45, Hf103 2.59", "C108": "H113 1.08, C104 1.38, C107 1.45, Hf103 2.61"}, "bader_charges_e": {"O81": -1.29, "O97": -1.22, "H98": 0.42, "Hf103": 2.54, "C104": -0.02, "C105": -0.18, "C106": -0.03, "C107": -0.22, "C108": -0.2}, "gap_eV": {"r²SCAN+rVV10": 2.59, "HSE06-D3(BJ)": 3.33}, "dipole_e_Å": -0.26, "other_bonds_since_the_reactants": "Ta62–O84 and Ta72–Cl114 formed"}, {"state": "the path's end", "is": "a minimum", "energy_eV": -1.19, "lengths_Å": {"H98–C105": 1.09, "Hf103–O97": 1.94, "O97–H98": 2.44, "Hf103–O81": 2.08, "Hf103–C104": 3.33, "Hf103–C105": 3.61, "Hf103–C106": 3.14, "Hf103–C107": 2.66, "Hf103–C108": 2.8}, "bonded_neighbours_Å": {"O81": "Ta74 1.95, Ta76 2.21, Hf103 2.08", "O97": "Hf103 1.94, Ta76 1.95", "H98": "C105 1.09", "Hf103": "O97 1.94, O81 2.08, Cl116 2.43, Cl115 2.49, Cl114 2.56, C107 2.66, C108 2.80", "C104": "H109 1.08, C108 1.36, C105 1.49", "C105": "H98 1.09, H110 1.10, C106 1.49, C104 1.49", "C106": "H111 1.08, C107 1.36, C105 1.49", "C107": "H112 1.08, C106 1.36, C108 1.47, Hf103 2.66", "C108": "H113 1.08, C104 1.36, C107 1.47, Hf103 2.80"}, "bader_charges_e": {"O81": -1.29, "O97": -1.19, "H98": 0.1, "Hf103": 2.55, "C104": -0.02, "C105": 0.01, "C106": -0.04, "C107": -0.18, "C108": -0.13}, "gap_eV": {"r²SCAN+rVV10": 3.11, "HSE06-D3(BJ)": 3.89}, "dipole_e_Å": -0.04, "other_bonds_since_the_reactants": "Ta62–O84 and Ta72–Cl114 formed"}, {"state": "the surface after the step", "is": "a minimum", "lengths_Å": {"Hf103–O97": 1.94, "Hf103–O81": 2.1}, "bonded_neighbours_Å": {"O81": "Ta74 1.96, Ta76 2.18, Hf103 2.10", "O97": "Ta76 1.93, Hf103 1.94", "Hf103": "O97 1.94, O81 2.10, Cl116 2.36, Cl114 2.37, Cl115 2.46"}, "bader_charges_e": {"O81": -1.3, "O97": -1.18, "Hf103": 2.54}, "gap_eV": {"r²SCAN+rVV10": 3.7, "HSE06-D3(BJ)": 4.8}, "band_edges_from_the_vacuum_eV": {"r²SCAN+rVV10": {"highest_filled": -7.83, "lowest_empty": -4.14}, "HSE06-D3(BJ)": {"highest_filled": -8.62, "lowest_empty": -3.81}}, "dipole_e_Å": -0.46, "other_bonds_since_the_reactants": "Ta62–O84 formed"}, {"state": "the settled product", "bonded_neighbours_Å": {"O81": "Ta74 1.93, Ta76 2.14, Hf103 2.23", "O97": "H101 0.97, Hf103 2.12, Ta76 2.13", "Hf103": "O100 1.95, O97 2.12, O81 2.23, Cl114 2.34, Cl115 2.40, Cl116 2.94"}, "bader_charges_e": {"O81": -1.3, "O97": -1.27, "Hf103": 2.61}, "gap_eV": {"r²SCAN+rVV10": 3.74, "HSE06-D3(BJ)": 4.72}, "dipole_e_Å": -0.42}], "notes_on_the_results": {"doubts": ["By the path's start, Ta62–O84 formed too. The energies include that."]}}], "rates": {"about": "Rates are by transition-state theory, from each named method's energies on r²SCAN+rVV10's structures, with a value for each temperature. The spread is the range of the methods' logarithms. rev-vdW-DF2 and optB88-vdW are close kin, so their agreement shows little. Gases are ideal, with their translation, rigid rotation, symmetry number and spin. Calculated vibrations are r²SCAN+rVV10's harmonic ones, of the whole molecule and of the surface's light atoms that it engages. A small imaginary one counts as real, and any under 50 cm⁻¹ is raised to that. Estimated vibrations come from a rule of ours, which turns a gas's rigid motions into soft vibrations and is fitted to calculated ones, so their prefactors are only typical ones. On 919 calculated states, most of them outside that fit, it misses the free energy's thermal part by 12% on average (about 13-fold in a rate at 280 °C), and by far more with bulky ligands, so it's shifted to match a like calculated state where there is one. Every site is taken to cover 0.2 nm², to match the calculated one, to ignore its neighbours and to trap each molecule that strikes it while it's empty. Desorption follows from that by detailed balance. “At once” marks a constant over kT/h, about 10¹³ s⁻¹, where this theory fails and no spread is given. A reaction's rate is how fast an unreacted site is converted for good, if that were its only reaction. A product can fall back until its by-product leaves, or until a further step uses it up, which is assumed to take a second. Only the time that a site spends unreacted is counted, so a rate can exceed that step's. The rate includes the wait for a molecule, so it can't exceed the collisions, and methods that all reach that limit may still differ on the barrier. Tunnelling, other conformers and a weakly bound molecule's free gliding are left out, so the spread isn't the whole error. These are single steps on an ideal face, and not rates of growth.", "celsius": [150, 250, 350, 450], "gas_pressure_Pa": 10, "log10_collisions_with_a_site_per_second": [4.1, 4.1, 4.1, 4.0], "the_whole_molecule": {"vibrations": "calculated", "entropy_of_adsorption_J_per_mol_K_at_250_C_and_1_bar": -209, "desorption": {"log10_prefactor_per_second_at_250_C": 18.8, "arrhenius_activation_energy_eV_at_250_C": {"r²SCAN+rVV10": 1.93, "rev-vdW-DF2": 1.69, "optB88-vdW": 1.89, "HSE06-D3(BJ)": 2.1, "ωB97M-V": 1.95}, "log10_rate_constant_per_second": {"r²SCAN+rVV10": [-4.2, 0.3, 3.2, 5.3], "rev-vdW-DF2": [-1.3, 2.5, 5.1, 7.0], "optB88-vdW": [-3.8, 0.6, 3.5, 5.6], "HSE06-D3(BJ)": [-6.2, -1.4, 1.8, 4.1], "ωB97M-V": [-4.4, 0.1, 3.1, 5.2], "spread": [4.9, 3.9, 3.3, 2.9]}}, "log10_share_of_sites_taken_if_it_did_not_react": {"r²SCAN+rVV10": [0.0, 0.0, -0.1, -1.3], "rev-vdW-DF2": [0.0, 0.0, -1.1, -3.0], "optB88-vdW": [0.0, 0.0, -0.1, -1.6], "HSE06-D3(BJ)": [0.0, 0.0, 0.0, -0.4], "ωB97M-V": [0.0, 0.0, 0.0, -1.2], "spread": [0.0, 0.0, 1.1, 2.6]}}, "reactions": [{"equation": "O–H* + HfCpCl₃ → O–Hf(C₅H₅)Cl₂* + HCl", "vibrations": "calculated and estimated", "over_its_transition_state_from_the_bound_molecule": {"log10_prefactor_per_second_at_250_C": 12.6, "arrhenius_activation_energy_eV_at_250_C": {"r²SCAN+rVV10": 0.85, "rev-vdW-DF2": 0.78, "optB88-vdW": 0.71, "HSE06-D3(BJ)": 0.79, "ωB97M-V": 0.9}, "log10_rate_constant_per_second": {"r²SCAN+rVV10": [2.5, 4.5, 5.8, 6.7], "rev-vdW-DF2": [3.3, 5.1, 6.3, 7.2], "optB88-vdW": [4.1, 5.8, 6.9, 7.7], "HSE06-D3(BJ)": [3.2, 5.0, 6.2, 7.1], "ωB97M-V": [1.9, 3.9, 5.3, 6.3], "spread": [2.2, 1.9, 1.6, 1.4]}}, "log10_reverse_rate_constant_per_second": {"r²SCAN+rVV10": [9.7, 10.3, 10.8, 11.1], "rev-vdW-DF2": [9.4, 10.1, 10.6, 10.9], "optB88-vdW": [8.9, 9.7, 10.3, 10.7], "HSE06-D3(BJ)": [8.9, 9.7, 10.3, 10.7], "ωB97M-V": [8.5, 9.4, 10.0, 10.4], "spread": [1.2, 0.9, 0.8, 0.7]}, "desorption_of_its_by_product": {"log10_prefactor_per_second_at_250_C": 16.0, "arrhenius_activation_energy_eV_at_250_C": {"r²SCAN+rVV10": 0.54, "rev-vdW-DF2": 0.49, "optB88-vdW": 0.56, "HSE06-D3(BJ)": 0.57, "ωB97M-V": 0.5}, "log10_rate_constant_per_second": {"r²SCAN+rVV10": [9.6, 10.9, 11.7, 12.3], "rev-vdW-DF2": [10.2, 11.3, 12.1, 12.6], "optB88-vdW": [9.4, 10.7, 11.5, 12.1], "HSE06-D3(BJ)": [9.3, 10.6, 11.4, 12.1], "ωB97M-V": [10.1, 11.3, 12.0, 12.6], "spread": [0.9, 0.7, 0.7, 0.5]}}, "log10_chance_that_a_colliding_molecule_reacts_before_it_leaves": {"r²SCAN+rVV10": [0.0, 0.0, 0.0, 0.0], "rev-vdW-DF2": [0.0, 0.0, 0.0, -0.2], "optB88-vdW": [0.0, 0.0, 0.0, 0.0], "HSE06-D3(BJ)": [0.0, 0.0, 0.0, 0.0], "ωB97M-V": [0.0, 0.0, 0.0, 0.0], "spread": [0.0, 0.0, 0.0, 0.2]}, "log10_rate_per_site_per_second_if_it_were_the_only_reaction": {"r²SCAN+rVV10": [2.2, 3.9, 4.0, 4.0], "rev-vdW-DF2": [3.2, 4.0, 4.0, 3.8], "optB88-vdW": [3.8, 4.1, 4.1, 4.0], "HSE06-D3(BJ)": [3.0, 4.0, 4.0, 4.0], "ωB97M-V": [1.9, 3.7, 4.0, 4.0], "spread": [1.9, 0.4, 0.1, 0.2]}}, {"equation": "HfCpCl₃ → Hf(C₅H₅)Cl₂* + Cl*", "note": "By r²SCAN+rVV10 at 150 °C its product mostly falls back, so its rate rests on the assumed further step, and would be higher if that is quicker.", "vibrations": "calculated", "over_its_transition_state_from_the_bound_molecule": {"log10_prefactor_per_second_at_250_C": 12.4, "log10_rate_constant_per_second": {"r²SCAN+rVV10": [0.7, 2.9, 4.5, 5.6], "rev-vdW-DF2": [0.4, 2.7, 4.3, 5.4], "optB88-vdW": [1.5, 3.6, 5.0, 6.0], "HSE06-D3(BJ)": [1.8, 3.8, 5.2, 6.2], "ωB97M-V": [1.8, 3.8, 5.2, 6.2], "spread": [1.4, 1.1, 0.9, 0.8]}}, "log10_rate_per_site_per_second_if_it_were_the_only_reaction": {"r²SCAN+rVV10": [-3.5, -2.7, -2.2, -3.1], "rev-vdW-DF2": [-3.8, -3.0, -3.5, -4.9], "optB88-vdW": [-2.5, -1.8, -1.5, -2.7], "HSE06-D3(BJ)": [-1.9, -1.4, -1.0, -1.1], "ωB97M-V": [-2.0, -1.5, -1.2, -2.1], "spread": [1.9, 1.6, 2.5, 3.8]}}, {"equation": "O–H* + HfCpCl₃ → O–HfCl₃* + CpH", "vibrations": "calculated and estimated", "over_its_transition_state_from_the_bound_molecule": {"log10_prefactor_per_second_at_250_C": 12.4, "log10_rate_constant_per_second": {"r²SCAN+rVV10": [-2.9, 0.0, 2.0, 3.5], "rev-vdW-DF2": [-2.5, 0.4, 2.3, 3.7], "optB88-vdW": [-1.1, 1.5, 3.2, 4.5], "HSE06-D3(BJ)": [-3.8, -0.7, 1.4, 2.9], "ωB97M-V": [-4.8, -1.5, 0.7, 2.3], "spread": [3.7, 3.0, 2.5, 2.2]}}, "log10_rate_per_site_per_second_if_it_were_the_only_reaction": {"r²SCAN+rVV10": [-2.9, 0.0, 2.0, 2.1], "rev-vdW-DF2": [-2.5, 0.4, 1.2, 0.7], "optB88-vdW": [-1.1, 1.5, 3.1, 2.9], "HSE06-D3(BJ)": [-3.8, -0.7, 1.4, 2.5], "ωB97M-V": [-4.8, -1.5, 0.7, 1.1], "spread": [3.7, 3.0, 2.4, 2.2]}}]}, "notes_on_the_results": {"doubts": ["One of the face's protons moved to, or well towards, another atom under the bound molecule. The binding includes that, and no barrier to it was searched for."]}, "run_times": ["placing of the adsorbate's starts, by geometry alone: 4 s on 4 vCPUs (Intel Xeon).", "relaxations with a learned potential, and not DFT, 2 runs (116 atoms): 1 to 38 s each on one shared H100.", "anneals by molecular dynamics, and relaxations with a learned potential, and not DFT, 4 runs (105 to 116 atoms): 16 to 67 s each on one shared H100.", "search for poses with the learned potential PET-MAD-S 1.6.0 and D3 (116 atoms): 1,186 s on 16 vCPUs (Intel Xeon).", "r²SCAN+rVV10 relaxation, with the learned potential PET-MAD choosing the steps, 16 runs (102 to 116 atoms): 47 to 333 s each on 16 vCPUs (AMD EPYC, Intel Xeon).", "r²SCAN+rVV10 single point, with a search for lower electronic states, 23 runs (102 to 116 atoms): 108 to 1,324 s each on 16 vCPUs (AMD EPYC, Intel Xeon).", "r²SCAN+rVV10 relaxation of a molecule in the DFT code, with the learned potential PET-MAD choosing the steps, 3 runs (2 to 14 atoms): 23 to 64 s each on 8 vCPUs (AMD EPYC, Intel Xeon).", "r²SCAN+rVV10 single point of a molecule in the DFT code, with a search for lower electronic states, 3 runs (2 to 14 atoms): 29 to 63 s each on 8 vCPUs (AMD EPYC, Intel Xeon).", "search for the step's paths with the learned potential PET-MAD and D3(BJ), 3 runs (116 atoms): 2,217 to 3,407 s each on 32 vCPUs (AMD EPYC, Intel Xeon).", "first guesses at the step's saddles with the learned potential PET-MAD and D3(BJ), 3 runs (116 atoms): 317 to 441 s each on 16 vCPUs (AMD EPYC, Intel Xeon).", "searches for saddles and their ends with a learned potential, and not DFT, 9 runs (116 atoms): 26 to 521 s each on one shared H100.", "turning groups about their bonds, with no energies, 3 runs: 2 to 3 s each on 4 vCPUs (AMD EPYC, Intel Xeon).", "checks of the proposed structures with the learned potential PET-MAD and D3(BJ), 3 runs (116 atoms): 439 to 1,735 s each on 8 vCPUs (AMD EPYC, Intel Xeon).", "r²SCAN+rVV10 search for saddles and their ends in the DFT code, with the learned potential PET-MAD choosing the steps, 3 runs (116 atoms): 1,049 to 3,994 s each on 32 vCPUs (AMD EPYC, Intel Xeon).", "rev-vdW-DF2 single point of a molecule in the DFT code, with a search for lower electronic states, 3 runs (2 to 14 atoms): 20 to 131 s each on 8 vCPUs (Intel Xeon).", "optB88-vdW single point of a molecule in the DFT code, with a search for lower electronic states, 3 runs (2 to 14 atoms): 30 to 129 s each on 8 vCPUs (Intel Xeon).", "HSE06-D3(BJ) single point of a molecule in the DFT code, with a search for lower electronic states (14 atoms): 14 s on one H100.", "ωB97M-V single point of a molecule in the DFT code, with a search for lower electronic states (14 atoms): 28 s on one H100.", "HSE06-D3(BJ) single point of a molecule in the DFT code, with a search for lower electronic states, 2 runs (2 to 11 atoms): 32 to 52 s each on 8 vCPUs (Intel Xeon).", "ωB97M-V single point of a molecule in the DFT code, with a search for lower electronic states, 2 runs (2 to 11 atoms): 80 to 141 s each on 8 vCPUs (Intel Xeon).", "rev-vdW-DF2 single point, with a search for lower electronic states, 3 runs (102 to 116 atoms): 45 to 401 s each on 16 vCPUs (AMD EPYC, Intel Xeon).", "optB88-vdW single point, with a search for lower electronic states, 3 runs (102 to 116 atoms): 48 to 259 s each on 16 vCPUs (AMD EPYC, Intel Xeon).", "HSE06-D3(BJ) single point, with a search for lower electronic states (102 atoms): 17 s on one H200.", "ωB97M-V single point, with a search for lower electronic states (102 atoms): 52 s on one H200.", "rev-vdW-DF2 single points on 4 structures in the DFT code, with a search for lower electronic states, 3 runs (116 atoms): 313 to 1,297 s each on 16 vCPUs (Intel Xeon).", "optB88-vdW single points on 4 structures in the DFT code, with a search for lower electronic states, 3 runs (116 atoms): 242 to 286 s each on 16 vCPUs (AMD EPYC).", "HSE06-D3(BJ) single points on 4 structures in the DFT code, with a search for lower electronic states, 3 runs (116 atoms): 1,917 to 6,259 s each on 16 vCPUs (AMD EPYC, Intel Xeon).", "ωB97M-V single points on 4 structures in the DFT code, with a search for lower electronic states (116 atoms): 11,413 s on 16 vCPUs (Intel Xeon).", "a run of the DFT code that needed more memory, 3 runs (116 atoms): 1,618 to 3,434 s each on 16 vCPUs (AMD EPYC, Intel Xeon).", "ωB97M-V single points on 4 structures in the DFT code, with a search for lower electronic states, 2 runs (116 atoms): 4,887 to 6,118 s each on 32 vCPUs (AMD EPYC, Intel Xeon).", "r²SCAN+rVV10 force constants by finite differences in the DFT code, 15 runs (102 to 116 atoms): 325 to 3,517 s each on 16 vCPUs (AMD EPYC, Intel Xeon).", "r²SCAN+rVV10 force constants by finite differences in the DFT code (14 atoms): 839 s on 8 vCPUs (Intel Xeon).", "HSE06-D3(BJ) single point, with a search for lower electronic states, 2 runs (105 to 116 atoms): 502 to 1,296 s each on 16 vCPUs (Intel Xeon).", "ωB97M-V single point, with a search for lower electronic states (116 atoms): 4,211 s on 32 vCPUs (Intel Xeon).", "ωB97M-V single point, with a search for lower electronic states (105 atoms): 1,550 s on 16 vCPUs (AMD EPYC)."]}